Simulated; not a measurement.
{"formula": "CaLaAg4", "space_group": "F-43m", "property": "optical response and colour of a metal", "method": {"name": "r²SCAN", "program": "dft", "known_error": "In our tests on 21 metals, its reflectance near 633 nm missed the measured one by 4 percentage points in the median, but by 19 to 28 in copper, TiN and AuAl₂, and in an earlier test by 38 in VN."}, "notes": ["The spectrum is that of independent particles, without local fields or spin–orbit coupling. The free electrons' damping isn't calculated, but taken as 0.1 eV. The transitions between bands are smeared by 0.1 eV, and their lifetimes, which would smooth peaks and dips, are left out.", "A reflectance is a flat surface's at normal incidence, and the colour is that of its mirror reflection in daylight. They and ε are means over polarisations. The film is free-standing and has that mean ε, and the sunlight is AM1.5G. The sphere is far smaller than the wavelength, and a value for a range is a mean over photon energy. The dip is the lowest clear local minimum from 390 to 750 nm, and its place is only rough.", "r²SCAN puts the filled d bands of Ag too high, so any transitions from them begin too low, in a true metal by some tenths of an eV. r²SCAN misplaces the f levels of La, so the transitions from or to them are unreliable.", "The lowest plasmon is taken as the first energy at which ε₁ rises through zero with an ε₂ under 2, or under 5 if that zero is sharp. The strongest peak of energy loss can lie far higher. Over 8 eV ε₁ often grazes zero, so the plasmon can be many eV wide, and another zero could have counted. Its energy hasn't been tested against measurement."], "structure": {"cell": {"a": 8.171}, "sites": [["Ca", "4a", 0, 0, 0], ["La", "4c", 0.25, 0.25, 0.25], ["Ag", "16e", 0.6261, 0.6261, 0.6261]], "relaxed_in": "r²SCAN", "starting_structure": "a calculated one from the Alexandria database"}, "values": {"unscreened_plasma_energy_of_free_electrons_eV": 3.87, "lowest_plasmon_eV": 9.12, "interband_onset_eV": null, "reflectance_percent": {"450 nm": 39, "550 nm": 65, "633 nm": 66, "650 nm": 67}, "permittivity_at_633_nm": {"ε1": -9.7, "ε2": 11}, "dip_in_reflectance": {"wavelength_nm": 420, "reflectance_percent": 35}, "interband_ε2": {"0.5 eV": 101, "0.75 eV": 77, "1 eV": 29, "1.25 eV": 21, "1.5 eV": 17, "2 eV": 10, "3 eV": 6.7, "5 eV": 5.5}, "plasmonic_quality_−ε1/ε2_at_633_nm": 0.87, "colour_CIELAB": {"L*": 83, "a*": -5, "b*": 21, "C*": 22}, "sunlight_absorbed_by_an_opaque_piece_percent": 34, "daylight_through_a_10_nm_film_percent": 43, "absorption_of_a_small_sphere_in_water_um2_per_um3": {"400 to 700 nm": 33, "700 to 1350 nm": 5.4}, "mean_interband_ε2_from_800_to_2500_nm": 45}, "ground_state": {"method": "r²SCAN", "program": "dft", "energy_above_hull_meV_per_atom": 76, "magnetic_order": "none"}, "notes_on_the_results": {"notes": ["The mean ε₁ first rises through zero at 2.96 eV, but with an ε₂ of 6.4 that is too damped to count as a plasmon. The lowest zero that is sharp, or has little loss, is the plasmon at 9.12 eV.", "Up to 8 eV, the mean ε₂ of the transitions between bands has local peaks of 102 at 0.5 eV, 8.2 at 3.2 eV and 7.3 at 6.0 eV. It is already over 1 at 0.3 eV, the lowest energy that is looked at, so no onset is given. A clear window, in which it stays under 1 just above the plasmon, is looked for only where the plasmon lies under 5 eV.", "Between 0.5 and 5 eV, a small sphere of it in water absorbs with its most prominent peak at 3.84 eV, where its cross-section for each volume is 78 μm² per μm³ and ε is −1.3 + 4.0i. The sphere's plasmon needs ε₁ near −3.5 and a small ε₂.", "The remaining notes are on the crystal's structure and ground state.", "The crystal lies 76 meV per atom above another structure of this formula, one from OQMD in space group Imm2."]}, "run_times": {"this_property": ["r²SCAN single point with independent-particle optics (6 atoms, 432 k-points, 106 bands, k·p interpolation between the k-points): 53 s on 4 vCPUs (Intel Xeon)."]}}